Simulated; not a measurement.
{"formula": "ScIrCuIn", "space_group": "F-43m", "property": "plasma frequency and Fermi velocity", "method": {"name": "r²SCAN", "program": "The DFT code and BoltzTraP2 26.3.1", "known_error": "In our tests on 28 metals, its plasma frequencies missed the measured ones by 13% in the median and were mostly too high, most of all in the magnets Fe and FeSn, at 1.7 and 2.6 times the measured."}, "notes": ["BoltzTraP2 interpolated the bands from 120 irreducible k-points. The sums over the Fermi surface are at 300 K, without spin–orbit coupling. The plasma frequency is Drude's, unscreened. All electrons are taken to have one mean free path λ, which isn't calculated. Correlations that make electrons heavier are left out."], "structure": {"cell": {"a": 6.423}, "sites": [["Sc", "4a", 0, 0, 0], ["Ir", "4c", 0.25, 0.25, 0.25], ["Cu", "4d", 0.75, 0.75, 0.75], ["In", "4b", 0.5, 0.5, 0.5]], "relaxed_in": "r²SCAN", "starting_structure": "a calculated one from the Open Quantum Materials Database"}, "values": {"plasma_frequency_eV": 5.61, "rms_fermi_velocity_1e5_m_per_s": 5.98, "resistivity_times_mean_free_path_1e-16_ohm_m2": 9.74}, "ground_state": {"method": "r²SCAN", "program": "dft", "energy_above_hull_meV_per_atom": 88, "magnetic_order": "none"}, "notes_on_the_results": {"notes": ["On their own k-mesh, these sums have 0.56 states per eV and atom at the Fermi level."]}, "run_times": {"this_property": ["r²SCAN single point with band energies, 3 runs (4 atoms, 9×9×9 k-mesh): from 6 s (bands at 47 k-points) to 28 s (bands at 320 k-points) on 4 vCPUs, summing to 44 s.", "BoltzTraP2, band interpolation and Boltzmann transport, 2 runs (4 atoms, 3 bands): 8 s (47 irreducible k-points) and 8 s (120 irreducible k-points) on 4 vCPUs (Intel Xeon).", "Together these used 4.0 vCPU-minutes."]}}